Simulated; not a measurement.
{"formula": "Zr6TiIn5", "space_group": "P2/m", "property": "orbital make-up of the electronic states", "method": {"name": "r²SCAN, with Löwdin's projections of the states", "program": "our DFT code", "known_error": "In our tests on 61 crystals, our DFT code and VASP agreed within 0.05 eV on a centre and 1 point on a share nine times in ten, but another choice of orbitals often changes a share by 10 to 60% of itself, and typically moves a centre by 0.1 eV, or by 0.3 for an early metal's d and 0.7 for a metal's p."}, "notes": ["Our DFT code projects the states on free atoms' orbitals, made orthogonal by Löwdin's method, and our own script averages over energy, so counts and shares are approximate.", "A shell's centre is the mean energy of the middle 80% of its filled states, over all its element's atoms, and its marks are the means around their 10% and 90% points. Its count includes its share of the bonds, so a formally empty shell has one too.", "Energies are from the Fermi level, and states are counted down to −17 eV. A shell may have gaps between its marks, so its centre is a mean and needn't be a level. Weight in a distant band can pull a mark far out, and the centre too.", "Densities of states are of both spins, and are converged to about 5%, except beside narrow peaks and in dips. Those at the Fermi level are averaged over about 0.1 eV, so beside a steep edge they take in its tail.", "The rest of the states lies in shells that aren't named, such as most elements' outer s, or in no orbital, as between the atoms. Most metals' empty p shells aren't projected on, so their neighbours' counts and shares take in part of that weight.", "These states are calculated without spin–orbit coupling, which would split In 5p.", "The remaining notes are on the crystal's structure and ground state.", "r²SCAN can give a metal moments that are too large, or that the real one lacks, and can choose the wrong order."], "values": {"filled_shells": {"Zr 4d": {"electrons_per_atom": 3.1, "centre_eV": -1.47, "lower_mark_eV": -4.3, "upper_mark_eV": -0.3}, "Ti 3d": {"electrons_per_atom": 2.8, "centre_eV": -1.06, "lower_mark_eV": -2.6, "upper_mark_eV": -0.3}, "In 5s": {"electrons_per_atom": 1.1, "centre_eV": -6.05, "lower_mark_eV": -7.9, "upper_mark_eV": -3.1}, "In 5p": {"electrons_per_atom": 2.3, "centre_eV": -2.52, "lower_mark_eV": -6.0, "upper_mark_eV": -0.7}}, "states_at_the_fermi_level_per_eV_per_atom": 0.71, "mean_states_per_eV_per_atom_in_ranges_from_the_fermi_level": {"−1.5 to 0 eV": 0.92, "−0.3 to 0 eV": 0.82, "0 to 0.3 eV": 0.59, "0 to 1.5 eV": 0.62}, "shares_at_the_fermi_level_percent": {"Zr 4d": 70, "In 5p": 14, "Ti 3d": 10, "In 5s": 1, "the rest": 5}, "states_at_the_fermi_level_per_eV_per_atom_of_its_element": {"Zr 4d": 0.99, "Ti 3d": 0.85, "In 5s": 0.015, "In 5p": 0.23}}, "structure": {"cell": {"a": 5.365, "b": 6.33, "c": 7.714, "beta": 92.72}, "sites": [["Zr", "2i", 0, 0.2456, 0], ["Zr", "4o", 0.3409, 0.2478, 0.6698], ["Ti", "1d", 0.5, 0, 0], ["In", "1e", 0.5, 0.5, 0], ["In", "2m", 0.1699, 0, 0.328], ["In", "2n", 0.1617, 0.5, 0.3366]], "relaxed_in": "r²SCAN", "starting_structure": "a calculated one from the Alexandria database"}, "ground_state": {"method": "r²SCAN", "program": "our DFT code", "energy_above_hull_meV_per_atom": 17, "magnetic_order": "antiferromagnetic"}, "notes_on_the_results": {"notes": ["Within 1.5 eV of the Fermi level the density of states, per eV and atom and averaged over about 0.1 eV, is highest (1.08) at −0.50 eV. It stays above half of that from −2.68 to +0.58 eV, which reaches beyond those 1.5 eV. Within 1.5 eV of the Fermi level it is lowest (0.54) at +0.60 eV."]}, "run_times": {"this_property": ["Our DFT code, r²SCAN single point with density of states (24 atoms, 5×5×5 k-mesh, 576-point k-mesh for the density of states, spin-polarised): 5.7 min on 16 vCPUs (AMD EPYC)."]}}